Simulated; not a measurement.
{"formula": "La5Si3", "space_group": "I4/mcm", "property": "relaxed structure and ground state", "method": {"name": "optB88-vdW", "program": "VASP 6.6.1", "in_general": "The crystal is relaxed with density functional theory in VASP, a plane-wave PAW code, using optB88-vdW, a nonlocal van der Waals functional, with spin. DFT starts from a learned potential's guess (PET-MAD or PET-OMat) where that lies near the starting structure, and from the starting structure too where the guess goes far. A few collinear magnetic orders are tried wherever a moment survives, and the relaxation keeps the starting symmetry unless such an order lowers it. All this is at 0 K, for perfectly ordered crystals, without zero-point energy, spin–orbit coupling or a Hubbard U. VASP gives the energies, forces and stresses, and our own optimiser moves the atoms and the cell, with the stress corrected for the finite cutoff."}, "values": {"volume_Å3_per_atom": 27.8, "density_g_per_cm3": 5.82, "formation_energy_eV_per_atom": -0.604, "band_gap_eV": 0.0, "magnetic_order": "none"}, "structure": {"cell": {"a": 8.019, "c": 13.833}, "sites": [["La", "4c", 0, 0, 0], ["La", "16l", 0.1779, 0.6779, 0.1482], ["Si", "4a", 0, 0, 0.25], ["Si", "8h", 0.3855, 0.8855, 0]], "relaxed_in": "optB88-vdW", "starting_structure": "a measured one from the Crystallography Open Database", "before_relaxation": {"space_group": "I4/mcm", "cell": {"a": 7.976, "c": 14.107}, "sites": [["La", "4c", 0, 0, 0], ["La", "16l", 0.1769, 0.6769, 0.1466], ["Si", "4a", 0, 0, 0.25], ["Si", "8h", 0.3865, 0.8865, 0]]}}, "measured": ["Measured at an unlisted temperature: a = 7.976 Å and c = 14.107 Å (Gout et al., Journal of Alloys and Compounds 338, 153, 2002; COD 1531377). The relaxed volume is 0.9% smaller. In the measured cell, the relaxed fractional coordinates put every atom within 0.03 Å of its measured place."], "notes_on_the_results": {"notes": ["Relaxed La₅Si₃: space group I4/mcm, 16 atoms in the primitive cell, 27.80 Å³ per atom, 5.82 g/cm³", "Neighbours: La1 has 6 Si (4 at 3.22 and 2 at 3.46 Å) and 8 La at 3.59 Å. La2 has 5 Si (1 at 3.12, 2 at 3.16 and 2 at 3.27 Å) and 11 La at 3.26 to 4.17 Å. Si1 has 10 La (8 at 3.27 and 2 at 3.46 Å). Si2 has 1 Si at 2.60 Å and 8 La (2 at 3.12, 4 at 3.16 and 2 at 3.22 Å).", "Formation energy: −0.604 eV per atom, from double hcp La (space group P6_3/mmc) and Si (space group Fd-3m).", "Magnetism: no moments. No lower state came from starting with parallel or opposed spins.", "Band gap (optB88-vdW): none, so it is a metal. The density of states at the Fermi level, averaged over about 0.1 eV, is 1.05 per eV per atom."]}, "run_times": {"this_calculation": ["VASP, optB88-vdW single point, 9 runs (16 atoms): from 76 s (75 k-points, light settings) to 3.9 min (75 k-points, spin-polarised, light settings) on 32 vCPUs, summing to 24 min.", "The learned potential PET-OMat, finite-difference Hessian to precondition DFT's relaxation (16 atoms): 7 s on 4 vCPUs (Intel Xeon).", "VASP, optB88-vdW relaxation (16 atoms, 75 k-points, 4 steps): 6.7 min on 32 vCPUs (AMD EPYC).", "VASP, optB88-vdW single point with band energies (16 atoms, 5×5×5 k-mesh, bands at 49 k-points): 5.6 min on 32 vCPUs (AMD EPYC).", "Together these used 19 vCPU-hours."]}}